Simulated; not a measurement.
{"formula": "SrMg3Ga2", "space_group": "Immm", "property": "orbital make-up of the electronic states", "method": {"name": "r²SCAN, with Löwdin's projections of the states", "program": "our DFT code", "known_error": "In our tests on 61 crystals, our DFT code and VASP agreed within 0.05 eV on a centre and 1 point on a share nine times in ten, but another choice of orbitals often changes a share by 10 to 60% of itself, and typically moves a centre by 0.1 eV, or by 0.3 for an early metal's d and 0.7 for a metal's p."}, "notes": ["Our DFT code projects the states on free atoms' orbitals, made orthogonal by Löwdin's method, and our own script averages over energy, so counts and shares are approximate.", "A shell's centre is the mean energy of the middle 80% of its filled states, over all its element's atoms, and its marks are the means around their 10% and 90% points. Its count includes its share of the bonds, so a formally empty shell has one too.", "Energies are from the Fermi level, and states are counted down to −17 eV. A shell may have gaps between its marks, so its centre is a mean and needn't be a level. Weight in a distant band can pull a mark far out, and the centre too.", "Densities of states are of both spins, and are converged to about 5%, except beside narrow peaks and in dips. Those at the Fermi level are averaged over about 0.1 eV, so beside a steep edge they take in its tail.", "The rest of the states lies in shells that aren't named, such as most elements' outer s, or in no orbital, as between the atoms. Most metals' empty p shells aren't projected on, so their neighbours' counts and shares take in part of that weight.", "The empty d shell of Sr is projected on for the shares, and not for the counts.", "The d shell of Sr is wide enough to take in part of the neighbours' states, so its weight at the Fermi level can be too high."], "values": {"filled_shells": {"Ga 4s": {"electrons_per_atom": 1.6, "centre_eV": -6.1, "lower_mark_eV": -7.6, "upper_mark_eV": -2.4}, "Ga 4p": {"electrons_per_atom": 3.6, "centre_eV": -1.71, "lower_mark_eV": -3.9, "upper_mark_eV": -0.4}}, "states_at_the_fermi_level_per_eV_per_atom": 0.31, "mean_states_per_eV_per_atom_in_ranges_from_the_fermi_level": {"−1.5 to 0 eV": 0.52, "−0.3 to 0 eV": 0.42, "0 to 0.3 eV": 0.25, "0 to 1.5 eV": 0.31}, "shares_at_the_fermi_level_percent": {"Ga 4p": 65, "Sr 4d": 20, "Ga 4s": 2, "the rest": 13}, "states_at_the_fermi_level_per_eV_per_atom_of_its_element": {"Sr 4d": 0.38, "Ga 4s": 0.019, "Ga 4p": 0.61}}, "structure": {"cell": {"a": 4.576, "b": 8.642, "c": 14.617}, "sites": [["Sr", "4i", 0, 0, 0.1368], ["Mg", "4g", 0, 0.3315, 0], ["Mg", "8l", 0, 0.1856, 0.3408], ["Ga", "4h", 0, 0.3539, 0.5], ["Ga", "4j", 0.5, 0, 0.3146]], "relaxed_in": "r²SCAN", "starting_structure": "a calculated one from the Alexandria database"}, "ground_state": {"method": "r²SCAN", "program": "our DFT code", "energy_above_hull_meV_per_atom": 61, "magnetic_order": "none"}, "notes_on_the_results": {"notes": ["Within 1.5 eV of the Fermi level the density of states, per eV and atom and averaged over about 0.1 eV, is highest (0.63) at −0.90 eV. It stays above half of that from −1.88 to +0.03 eV, which reaches beyond those 1.5 eV. Within 1.5 eV of the Fermi level it is lowest (0.19) at +0.55 eV.", "The remaining notes are on the crystal's structure and ground state.", "Another structure of this formula, one from Alexandria in space group C2/m, lies 45 meV per atom below the crystal."]}, "run_times": {"this_property": ["Our DFT code, r²SCAN single point with density of states, 2 runs (12 atoms, 8×8×8 k-mesh, 15×15×15 k-mesh for the density of states): 83 to 92 s each on 16 vCPUs (Intel Xeon).", "Of these, the runs added for the analysis of the shells (methods run: r²SCAN) used 22 vCPU-minutes.", "Of these, the runs added for the analysis of the Fermi level (methods run: r²SCAN) used 25 vCPU-minutes.", "A calculation may also rest on runs that weren't added for it."]}}